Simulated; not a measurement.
{"formula": "BaIn2ThBr8", "space_group": "Pmmm", "property": "electric field gradients and quadrupole couplings", "method": {"name": "r²SCAN+rVV10", "program": "dft", "known_error": "In our tests on 74 crystals, 83 quadrupole couplings of various elements lay typically 10% from the measured ones, and within 25% four times in five, though small ones can be far off."}, "notes": ["The gradients are for atoms at rest. Vzz is the tensor's principal value of largest size. A coupling is the size of eQVzz/h, for the isotope's tabulated quadrupole moment Q (Stone, IAEA, INDC(NDS)-0833, 2021). A site's number counts its element's sites in the structure's order.", "Spin–orbit coupling is left out, which can move the gradients at and beside In and Th. In our tests it moved some heavy elements' by next to nothing, and Bi's in Bi₂Se₃ by over half.", "We haven't compared a gradient at Th with measurement, so the known error doesn't cover it.", "The remaining notes are on the crystal's structure and ground state.", "The gap of a halide in r²SCAN+rVV10 is typically 25 to 35% too narrow, by our tests."], "caution": "Some of these results are doubtful; see the notes after them.", "structure": {"cell": {"a": 5.198, "b": 7.758, "c": 10.397}, "sites": [["Ba", "1a", 0, 0, 0], ["In", "2t", 0.5, 0.5, 0.2426], ["Th", "1c", 0, 0, 0.5], ["Br", "2o", 0.5, 0.2527, 0], ["Br", "2p", 0.5, 0.2134, 0.5], ["Br", "4u", 0, 0.2304, 0.2759]], "relaxed_in": "r²SCAN+rVV10", "starting_structure": "a calculated one from the Alexandria database"}, "values": {"sites": {"Ba": {"Vzz_1e21_V_per_m2": 4.51, "asymmetry": 0.96, "isotope": "137Ba", "quadrupole_coupling_size_MHz": 25.7, "highest_NQR_line_MHz": 14.7}, "In": {"Vzz_1e21_V_per_m2": 2.49, "asymmetry": 0.35, "isotope": "115In", "quadrupole_coupling_size_MHz": 46.5, "highest_NQR_line_MHz": 7.68}, "Th": {"Vzz_1e21_V_per_m2": -13.4, "asymmetry": 0.95, "isotope": "229Th", "quadrupole_coupling_size_MHz": 1007, "highest_NQR_line_MHz": 268}, "Br1": {"Vzz_1e21_V_per_m2": -0.7, "asymmetry": 0.44, "Vzz_axis": "along a", "isotope": "79Br", "quadrupole_coupling_size_MHz": 5.21, "highest_NQR_line_MHz": 2.69}, "Br2": {"Vzz_1e21_V_per_m2": 13.7, "asymmetry": 0.93, "Vzz_axis": "along a", "isotope": "79Br", "quadrupole_coupling_size_MHz": 102, "highest_NQR_line_MHz": 57.9}, "Br3": {"Vzz_1e21_V_per_m2": 10.9, "asymmetry": 0.44, "Vzz_axis": "towards a neighbouring Th", "isotope": "79Br", "quadrupole_coupling_size_MHz": 81.2, "highest_NQR_line_MHz": 41.9}}}, "ground_state": {"method": "r²SCAN+rVV10", "program": "dft", "energy_above_hull_meV_per_atom": 67, "magnetic_order": "none"}, "notes_on_the_results": {"notes": ["By Löwdin's projections, Br1's p orbital along the axis of Vzz holds 1.83 electrons, and the two across it 1.80 each on average; Br2's p orbital along the axis of Vzz holds 1.69 electrons, and the two across it 1.82 each on average; Br3's p orbital along the axis of Vzz holds 1.70 electrons, and the two across it 1.82 each on average. These counts move charge from anions to cations, so they compare only between sites with like neighbours, and to about 0.03 electron. In our tests an imbalance of under 0.2 electron followed the gradient poorly.", "Where the asymmetry is near 1, Vzz's sign and axis say little.", "The remaining notes are on the crystal's structure and ground state.", "The crystal's relaxation began in space group P2/m with 12 atoms in the primitive cell, and ended within 0.03 Å of the higher symmetry of space group Pmmm."]}, "run_times": {"this_property": ["r²SCAN+rVV10 single point with electric field gradients (12 atoms, 96 k-points): 10 s on 16 vCPUs (Intel Xeon).", "r²SCAN+rVV10 single point (12 atoms, 96 k-points): 22 s on 16 vCPUs (Intel Xeon).", "Together these used 8.5 vCPU-minutes."]}}